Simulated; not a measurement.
{"formula": "CsSmGeSe4", "space_group": "P2_12_12_1", "property": "a U for most anions' p and metals' d shells, and the gap", "method": {"name": "ACBN0, starting from the crystal as relaxed in r²SCAN+rVV10", "program": "Octopus 16.4; Quantum ESPRESSO 7.5", "run_in": "PBEsol+U by ACBN0", "as_run": ["Octopus calculated a U, less its J, for each shell below, from its own orbitals and occupations by ACBN0, self-consistently in PBEsol, without spin or spin–orbit coupling and with no atom moved."], "by_quantity": ["band gap: PBEsol with ACBN0's U's"], "in_general": "ACBN0 gives most anions' p shells and most metals' filled or filling d shells a U, from their Hartree–Fock energy, self-consistently in PBEsol without spin–orbit coupling. Its orbitals aren't orthogonalised, which can change gaps by 1 eV. A magnet starts from its ground state's order, and its orbitals' states aren't searched. On 67 crystals, four magnetic, our tests missed measured gaps by 0.5 eV on average, and by up to 2.4. Octopus calculates the U's and the bands, and Quantum ESPRESSO checks the gap with the same U's. Our own scripts read the gaps from them.", "caveats": ["Our PAW files hold the 4f electrons of Sm in the core, as those of a trivalent ion, so its 4f moments and levels are left out unless a method treats that shell by name."]}, "notes": ["Octopus calculated a U, less its J, for each shell below, from its own orbitals and occupations by ACBN0, self-consistently in PBEsol, without spin or spin–orbit coupling and with no atom moved.", "The band edges were sought on the k-mesh, and at the ground state's own edges and nearest valleys.", "The 4f electrons of Sm are held in the core, so their levels are left out of the gap.", "The pseudopotential of Sm was made with PBE."], "values": {"band_gap_by_ACBN0_in_eV": 2.2, "mean_U_of_the_most_electronegative_anion's_p_shell_by_ACBN0_in_eV": 3.8}, "structure": {"cell": {"a": 6.713, "b": 7.075, "c": 18.255}, "sites": [["Cs", "4a", -0.0012, 0.0085, 0.0304], ["Sm", "4a", 0.2066, 0.5165, 0.7265], ["Ge", "4a", 0.2113, 0.0186, 0.336], ["Se", "4a", 0.0541, 0.7385, 0.8568], ["Se", "4a", 0.0636, 0.5154, 0.0867], ["Se", "4a", 0.0953, 0.2574, 0.8498], ["Se", "4a", 0.1037, 0.0812, 0.2161]], "relaxed_in": "r²SCAN+rVV10", "starting_structure": "a measured one from the Crystallography Open Database"}, "notes_on_the_results": {"notes": ["Hubbard U: Ge 3d 20.73, Se1 4p 3.83, Se2 4p 3.68, Se3 4p 3.82 and Se4 4p 3.94 eV. No other shell gets one. A state counts towards a U by its share on that shell, so the U is smaller, often by half, where the shell's band mixes with another.", "Band gap: those U's give 2.20 eV (Quantum ESPRESSO, which checks it, gives 2.22 eV). It is direct. In plain PBEsol, on the same structure, the gap is 1.65 eV."]}, "run_times": {"this_calculation": ["Octopus, PBEsol ACBN0 self-consistent DFT+U ground state with a second run without U (28 atoms, 2×2×2 k-mesh, 40×42×108 real-space grid): 2.4 h on 32 vCPUs (Intel Xeon)."]}}